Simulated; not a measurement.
{"capacitor": "A film of polar (Pca2₁) HfO₂ (001), 8 cation planes thick, at the polar bulk's lattice, between Si-ended CoSi₂(001) electrodes", "model": "It's a periodic stack at 0 K, which starts as one domain with abrupt, coherent interfaces, though the search may move their outermost anions. One slab of the electrode joins the film's top to the next image's bottom, which shorts the capacitor. The cell's area is 26.2 Å², each plane has 2 of the film's cations, and the electrodes are strained onto it. Unless a change is named, the film starts stoichiometric, with each face ending in half of a plane of O, one for each outermost cation. Polarisation is counted from the cubic fluorite's, with every O kept between its two planes of cations.", "method": "Plane-wave PAW DFT in VASP 6.6.1 at 520 eV, with 6 irreducible k-points, Gaussian smearing of 0.15 eV and no spin. For each face the learned potential PET-MAD proposed structures, from a basin-hopping search of the registry and the outermost atoms' places, at one orientation of the electrode. Where it found several low ones, they were ranked by three DFT steps each, in a film of 6 cation planes whose middle was held as in the bulk. The whole stack's atoms and its third cell vector were then relaxed in r²SCAN+rVV10, with PET-MAD proposing the steps. Every other method is a single point on that structure. A barrier is the distance from the Fermi level to the film's band edge, extrapolated to its outermost cations along the straight line of the electrostatic potential at its middle's atoms, whose slope is the field. In a polar (001) fluorite that line is fitted with a tail from each face, which falls to 31% a plane, so its field is the one that the middle would have without the faces' distortions. r²SCAN+rVV10's edges are those of a crystal that repeats the film's middle, on a Γ-centred mesh and without spin–orbit coupling. Each other method's edges are those, moved by its difference from r²SCAN+rVV10 in the bulk. r²SCAN+rVV10, PBEsol, LDA and RPBE, whose gaps are too small, are each self-consistent in the whole stack, as is TASK, whose gap is wider. The values with HSE06's edges keep r²SCAN+rVV10's potential and Fermi level in the stack. The polarisation is the Berry phase of the crystal that repeats the middle, and the displacement field adds the electrons' response to the film's field, by PBEsol's optical permittivity. A layer's offset is null where it lacks a fifth or more of the bulk's anions. A contact is a pair within 1.2 times the sum of its covalent radii, and isn't a bond where anions lie between two metals.", "known_errors": "These ideal interfaces miss our marks against measured ones, which are rough, oxidised and full of defects. Our 52 barriers with HSE06's edges are a mean of 0.6 eV (28%) off, counting three that we couldn't calculate as wholly wrong, and their changes between electrodes 0.47 eV (94%), with 71% of signs right. In GaN the Fermi level always came out too near the valence band, by up to 1.2 eV. In our own tests, HSE06 in the whole stack differed from its edges alone by a mean of 0.15 eV, and by up to 0.7 (25%). An electrode twice as thick moved two stacks' barriers by up to 0.07 eV (3%), and Quantum ESPRESSO matched VASP's PBEsol barriers to a mean of 0.01 eV (under 1%). The barriers' changes on switching also miss our mark. Eight are a mean of 0.7 eV (130%) from measured ones, which is worse than guessing no change. SrRuO₃'s screening length on BaTiO₃ is 2.1 and 3.4 times two measured ones. An electrode twice as thick moved two stacks' changes by 0.05 eV (14 and 10%). Faces of nearly the same energy can have very different barriers, and the search can miss a lower one. Between HfO₂, Hf₀.₅Zr₀.₅O₂ and ZrO₂ on one electrode, beyond the usual shift between those films, 30% of the barriers differed by over 0.25 eV (14% of their mean), and the worst by 2.5 eV, which can reverse the change on switching. So such a difference may come from the face that was found, and not from the film or electrode.", "numerical_checks": "The relaxation took 5 DFT points, and left a largest force of 0.030 eV/Å. With the faces' tails fitted, r²SCAN+rVV10's voltage across the film, as the top's barrier less the bottom's, is -0.03 V, where a plain line gives -0.10. A single point with spin ended with no moment over 0.05 µB. A finer k-mesh moves PBEsol's barriers by up to 0.017 eV (0.4% of its gap), and the voltage across the film from -0.007 to 0.006 V.", "doubts": ["The electrode is strained by up to 5.6%."], "the_film's_bulk": {"lattice": "stress-free", "atoms_in_its_cell": 12, "that_cell's_r²SCAN+rVV10_edges_A": [5.221, 5.012, 5.035], "angles_deg": [90.0, 90.0, 90.0], "gaps_eV": {"r²SCAN+rVV10": 4.95, "PBEsol": 4.36, "LDA": 4.28, "RPBE": 4.54, "TASK": 5.82, "HSE06": 6.12}, "the_polar_phase's_r²SCAN+rVV10_polarisation_across_the_film_uC_per_cm2": 54.8, "its_PBEsol_optical_permittivity": 5.0}, "the_electrodes": {"crystal": "fluorite-type CoSi₂", "face": "Si-ended CoSi₂(001)", "r²SCAN+rVV10_bulk_a_b_c_A": [5.307, 5.307, 5.307], "principal_strains_to_fit_the_film_percent": [-1.6, -5.6], "atomic_planes": 7, "atoms_in_its_first_plane": {"Si": 4}}, "on_switching": {"about": "The downward state is the upward one inverted. Each polarity has its own lowest interfaces, so these include any change in their bonding or registry, which a real electrode may not follow. The effective screening length is ε₀ times the barrier's change over the displacement field's, and is negative where that bonding outweighs the imperfect screening.", "either_electrode": {"electron_barrier_with_the_polarisation_pointing_away_less_towards_it_eV": {"r²SCAN+rVV10": 0.03, "PBEsol": 0.01, "LDA": -0.01, "RPBE": 0.02, "TASK": 0.0, "the_methods_agree_in_sign": "too close to tell", "PBEsol_on_a_finer_k-mesh": -0.01}, "r²SCAN+rVV10_effective_screening_length_A": 0.002}}, "polarised_upwards": {"outcome": "It stays polar, with 100% of the bulk's polarisation across its middle.", "between_the_outermost_cation_planes_A": 17.63, "barriers_at_the_bottom_and_top_eV": {"HSE06's edges on r²SCAN+rVV10's line-up": {"for_electrons": [2.27, 2.25], "for_holes": [3.84, 3.87]}, "r²SCAN+rVV10": {"for_electrons": [1.85, 1.82], "for_holes": [3.09, 3.12]}, "PBEsol": {"for_electrons": [1.58, 1.57], "for_holes": [2.78, 2.79]}, "LDA": {"for_electrons": [1.47, 1.48], "for_holes": [2.81, 2.8]}, "RPBE": {"for_electrons": [1.72, 1.7], "for_holes": [2.82, 2.84]}, "TASK": {"for_electrons": [2.34, 2.34], "for_holes": [3.47, 3.47]}, "PBEsol_on_a_finer_k-mesh": {"for_electrons": [1.56, 1.57], "for_holes": [2.8, 2.79]}}, "upward_field_in_the_film_MV_per_cm": {"r²SCAN+rVV10": -0.2, "PBEsol": 0.0, "LDA": 0.1, "RPBE": -0.1, "TASK": 0.0}, "r²SCAN+rVV10_in_the_middle": {"upward_polarisation_of_its_structure_at_no_field_uC_per_cm2": 54.8, "upward_displacement_field_uC_per_cm2": 54.8, "strain_across_the_film_percent": 0.0}, "r²SCAN+rVV10_cation_planes_from_the_bottom": {"height_A": [0.0, 2.51, 5.03, 7.55, 10.06, 12.58, 15.08, 17.63], "cations'_offset_above_their_layer's_anions_A": [null, 0.28, 0.29, 0.29, 0.29, 0.29, 0.28, null], "that_offset_in_the_bulk_A": [0.29, 0.29, 0.29, 0.29, 0.29, 0.29, 0.29, 0.29], "states_at_the_Fermi_level_per_eV_and_cation": [0.065, 0.0057, 0.0002, 1.2e-05, 3e-05, 0.00042, 0.0056, 0.16], "cations'_mean_Bader_charge_e": [2.58, 2.66, 2.66, 2.66, 2.66, 2.66, 2.65, 2.31]}, "r²SCAN+rVV10_interfaces": {"bottom": {"outermost_cations_to_the_electrode's_first_plane_A": 2.84, "that_plane's_buckling_A": 0.1, "outermost_non-metals'_heights_beyond_those_cations_A": {"O": [1.21, 1.21]}, "contacts_from_the_film_to_the_electrode": [{"pair": "O–Si", "per_nm2": 7.6, "shortest_and_mean_A": [1.68, 1.68]}, {"pair": "Hf–Si", "per_nm2": 22.9, "shortest_and_mean_A": [3.14, 3.3]}], "Bader_charge_of_the_electrode's_nearer_half_e_per_nm2": 4.16, "outermost_non-metals'_mean_Bader_charges_e": {"O": -1.49}, "search": "PET-MAD relaxed 192 structures, and DFT tried 3. In J/m² over the chosen one they had 0.00, 0.28, 0.51 in r²SCAN+rVV10, roughly, and 0.00, 0.23, 0.30 on PET-MAD."}, "top": {"outermost_cations_to_the_electrode's_first_plane_A": 2.3, "that_plane's_buckling_A": 0.08, "outermost_non-metals'_heights_beyond_those_cations_A": {"O": [0.6, 0.61]}, "contacts_from_the_film_to_the_electrode": [{"pair": "O–Si", "per_nm2": 7.6, "shortest_and_mean_A": [1.73, 1.74]}, {"pair": "Hf–Si", "per_nm2": 30.6, "shortest_and_mean_A": [2.8, 2.93]}], "Bader_charge_of_the_electrode's_nearer_half_e_per_nm2": 1.49, "outermost_non-metals'_mean_Bader_charges_e": {"O": -1.48}, "search": "PET-MAD relaxed 192 structures, and DFT tried 3. In J/m² over the chosen one they had 0.00, 0.26, 0.03 in r²SCAN+rVV10, roughly, and 0.00, 0.18, 0.29 on PET-MAD."}}, "r²SCAN+rVV10_structure": {"formula": "O32Hf16Si16Co6", "cell_A": [[0.0, 5.012, 0.0], [-5.221, 0.0, 0.0], [-2.521, 0.015, 31.001]], "atoms_x_y_z_A": "Si -1.11 3.76 -5.60; Si -3.72 3.76 -5.59; Si -3.71 1.26 -5.56; Si -1.10 1.24 -5.55; Co -5.03 2.54 -4.14; Co -2.42 4.98 -4.13; Si -3.85 3.88 -2.89; Si -1.25 3.62 -2.88; Si -0.92 1.10 -2.80; Si -3.53 1.40 -2.79; O -3.96 3.92 -1.21; O -1.34 3.61 -1.21; Hf -2.75 2.62 0.00; Hf -0.14 4.91 0.00; O -4.48 1.61 0.67; O -1.86 0.91 0.67; O -3.82 3.97 1.25; O -1.21 3.56 1.26; Hf -2.40 4.94 2.51; Hf -5.01 2.59 2.51; O -3.26 1.63 3.20; O -0.65 0.89 3.20; O -3.96 3.97 3.77; O -1.35 3.56 3.77; Hf -2.75 2.61 5.03; Hf -0.14 4.93 5.03; O -4.51 1.63 5.71; O -1.90 0.89 5.71; O -3.81 3.97 6.29; O -1.20 3.56 6.29; Hf -2.41 4.93 7.55; Hf -5.02 2.60 7.55; O -3.26 1.63 8.23; O -0.65 0.89 8.23; O -3.96 3.97 8.81; O -1.35 3.56 8.81; Hf -2.75 2.60 10.06; Hf -0.14 4.93 10.06; O -4.51 1.64 10.74; O -1.90 0.89 10.74; O -3.81 3.98 11.33; O -1.20 3.56 11.33; Hf -2.40 4.92 12.58; Hf -5.01 2.61 12.58; O -3.24 1.64 13.23; O -0.63 0.88 13.23; O -3.94 3.98 13.85; O -1.33 3.55 13.85; Hf -2.76 2.58 15.08; Hf -0.14 4.96 15.08; O -4.52 1.66 15.72; O -1.91 0.87 15.72; O -3.83 3.99 16.40; O -1.22 3.54 16.40; Hf -4.96 2.72 17.63; Hf -2.34 4.82 17.64; O -0.95 1.19 18.23; O -3.57 1.34 18.24; Si -3.63 3.77 19.89; Si -1.01 3.76 19.90; Si -0.98 1.27 19.97; Si -3.58 1.24 19.97; Co -2.32 2.50 21.22; Co -4.93 0.03 21.23; Si -1.02 3.77 22.66; Si -3.62 3.77 22.66; Si -1.01 1.26 22.68; Si -3.63 1.27 22.69; Co -4.93 2.52 24.05; Co -2.32 0.01 24.05"}}, "run_times": ["r²SCAN+rVV10 relaxation of the film's bulk crystal in VASP (12 atoms): 678 s on 32 vCPUs (AMD EPYC).", "r²SCAN+rVV10, PBEsol, LDA, RPBE, TASK band edges of the film's bulk crystal in VASP (12 atoms): 100 s on 32 vCPUs (AMD EPYC).", "HSE06 band edges of the film's bulk crystal in VASP (12 atoms): 1,671 s on 32 vCPUs (AMD EPYC).", "r²SCAN+rVV10 Berry phases and PBEsol optical permittivity of the film's bulk crystal in VASP (12 atoms): 1,045 s on 32 vCPUs (AMD EPYC).", "r²SCAN+rVV10 relaxation of an electrode's bulk crystal in VASP (12 atoms): 708 s on 16 vCPUs (AMD EPYC).", "search for an interface's structure with the learned potential PET-MAD, 2 runs (46 atoms): 344 to 373 s each on 32 vCPUs (AMD EPYC).", "first relaxation of a capacitor with the learned potential PET-MAD, 6 runs (58 to 70 atoms): 9 to 22 s each on 8 vCPUs (AMD EPYC, Intel Xeon).", "r²SCAN+rVV10 relaxation of a capacitor in VASP, with steps from PET-MAD, 6 runs (58 to 70 atoms): 666 to 1,441 s each on 32 vCPUs (AMD EPYC, Intel Xeon).", "r²SCAN+rVV10 single point of a capacitor in VASP, with Bader charges by critic2 (70 atoms): 379 s on 32 vCPUs (AMD EPYC).", "PBEsol, LDA, RPBE single points of a capacitor in VASP (70 atoms): 325 s on 32 vCPUs (AMD EPYC).", "PBEsol single point of a capacitor in VASP (70 atoms): 321 s on 32 vCPUs (AMD EPYC).", "r²SCAN+rVV10 single point of a capacitor with spin in VASP (70 atoms): 1,054 s on 32 vCPUs (AMD EPYC).", "TASK single point of a capacitor in VASP (70 atoms): 382 s on 32 vCPUs (AMD EPYC).", "r²SCAN+rVV10 band edges and Berry phase of a crystal that repeats the film's middle in VASP (12 atoms): 78 s on 32 vCPUs (AMD EPYC)."]}